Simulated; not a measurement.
{"formula": "InNbO4", "space_group": "P2/c", "property": "electric field gradients and quadrupole couplings", "method": {"name": "r²SCAN", "program": "dft", "known_error": "In our tests on 74 crystals, 83 quadrupole couplings of various elements lay typically 10% from the measured ones, and within 25% four times in five, though small ones can be far off."}, "notes": ["The gradients are for atoms at rest. Vzz is the tensor's principal value of largest size. A coupling is the size of eQVzz/h, for the isotope's tabulated quadrupole moment Q (Stone, IAEA, INDC(NDS)-0833, 2021). A site's number counts its element's sites in the structure's order.", "Spin–orbit coupling is left out, which can move the gradients at and beside In. In our tests it moved some heavy elements' by next to nothing, and Bi's in Bi₂Se₃ by over half.", "The remaining notes are on the crystal's structure and ground state.", "In a wide-gap oxide of Ti, V, Nb, Ta, Mo or W, the gap in r²SCAN is typically 0 to 15% below the measured edge of absorption, by our tests."], "structure": {"cell": {"a": 4.859, "b": 5.797, "c": 5.153, "beta": 91.02}, "sites": [["In", "2e", 0, 0.1812, 0.25], ["Nb", "2f", 0.5, 0.6783, 0.25], ["O", "4g", 0.2404, 0.1188, 0.5985], ["O", "4g", 0.2851, 0.3974, 0.0615]], "relaxed_in": "r²SCAN", "starting_structure": "a measured one from the Crystallography Open Database"}, "values": {"sites": {"In": {"Vzz_1e21_V_per_m2": 3.76, "asymmetry": 0.77, "Vzz_axis": "along b", "isotope": "115In", "quadrupole_coupling_size_MHz": 70.2, "highest_NQR_line_MHz": 11.1}, "Nb": {"Vzz_1e21_V_per_m2": 5.7, "asymmetry": 0.51, "isotope": "93Nb", "quadrupole_coupling_size_MHz": 44.1, "highest_NQR_line_MHz": 7.19}, "O1": {"Vzz_1e21_V_per_m2": -3.59, "asymmetry": 0.48, "isotope": "17O", "quadrupole_coupling_size_MHz": 2.22, "highest_NQR_line_MHz": 0.64}, "O2": {"Vzz_1e21_V_per_m2": 4.87, "asymmetry": 0.67, "isotope": "17O", "quadrupole_coupling_size_MHz": 3.02, "highest_NQR_line_MHz": 0.842}}}, "ground_state": {"method": "r²SCAN", "program": "dft", "energy_above_hull_meV_per_atom": 0, "magnetic_order": "none"}, "notes_on_the_results": {"notes": ["By Löwdin's projections, In's p orbital along the axis of Vzz holds 0.38 electrons, and the two across it 0.39 each on average. These counts move charge from anions to cations, so they compare only between sites with like neighbours, and to about 0.03 electron. So small an imbalance says little about the gradient."]}, "run_times": {"this_property": ["r²SCAN single point with electric field gradients (12 atoms, 256 k-points): 7 s on 4 vCPUs (AMD EPYC).", "r²SCAN single point (12 atoms, 256 k-points): 11 s on 4 vCPUs (AMD EPYC).", "Together these used 72 vCPU-seconds."]}}